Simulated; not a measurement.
{"formula": "Sr2AuP2", "space_group": "C2/m", "property": "Mössbauer parameters", "of": {"nucleus": "197Au"}, "method": {"name": "r²SCAN+rVV10", "program": "dft", "known_error": "Those of linear gold(I) were 11 to 38% too small, and those of square-planar gold(III) up to 1.9 mm/s off, most of all where the measured one is near zero."}, "notes": ["Spin–orbit coupling is left out, which can move the gradients at and beside Au. In our tests it moved some heavy elements' by next to nothing, and Bi's in Bi₂Se₃ by over half.", "The line was fitted to shifts from −1.47 to +2.45 mm/s, so one outside that range may be further off."], "values": {"sites": {"Au": {"isomer_shift_mm_per_s": null, "quadrupole_splitting_mm_per_s": 5.46, "Vzz_1e21_V_per_m2": 51.3, "asymmetry": 0.14, "Vzz_axis": "at 86° to its shortest bond (to P)"}}}, "structure": {"cell": {"a": 11.299, "b": 4.291, "c": 10.704, "beta": 110.65}, "sites": [["Sr", "4i", 0.0881, 0, 0.4065], ["Sr", "4i", 0.2977, 0, 0.8504], ["Au", "4i", 0.4297, 0, 0.1787], ["P", "4i", 0.0467, 0, 0.923], ["P", "4i", 0.3387, 0, 0.3596]], "relaxed_in": "r²SCAN+rVV10", "starting_structure": "a calculated one from the Alexandria database"}, "ground_state": {"method": "r²SCAN+rVV10", "program": "dft", "energy_above_hull_meV_per_atom": 71, "magnetic_order": "none"}, "notes_on_the_results": {"notes": ["The parameters are for atoms at rest. Velocities are for the γ ray of 77.3 keV. The splitting has the sign of eQVzz, for the ground level's tabulated quadrupole moment Q of +547 mb (Stone, IAEA, INDC(NDS)-0833, 2021).", "At Au the isomer shift comes out as +3.27 mm/s.", "By Löwdin's projections in the DFT code, Au's d orbitals hold 9.60 electrons, and dxy + dx²−y² − (dxz + dyz)/2 − dz² is −0.04, with z along the axis of Vzz. These counts move charge from anions to cations, so they compare only between sites with like neighbours, and to about 0.03 electron. A positive imbalance makes Vzz more positive, but uneven p orbitals, which aren't counted, often outweigh it.", "The isomer shift is against a source in Pt, from the density at the nucleus by a straight line that is fitted to the measured shifts of 12 sites. It misses those by nearly a fifth of their range, so the shift isn't given as a value."]}, "run_times": {"this_property": ["r²SCAN+rVV10 single point with electric field gradients (10 atoms, 1,680 k-points): 34 s on 16 vCPUs (Intel Xeon).", "r²SCAN+rVV10 single point with electric field gradients on a coarser k-mesh as a check (10 atoms, 800 k-points): 81 s on 4 vCPUs (Intel Xeon).", "r²SCAN+rVV10 single point (10 atoms, 400 k-points): 19 s on 16 vCPUs (AMD EPYC).", "Together these used 20 vCPU-minutes."]}}